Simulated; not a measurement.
{"material": "amorphous SiO₂/largely crystalline HfO₂ with an oxide layer of 50% Ca and 50% Ce, at 10.9×10¹⁴ cations/cm²", "family": "thinner and thicker dipole layers between amorphous silica and largely crystalline hafnia", "design": {"dopant": "Ca", "codopant": "Ce", "share": 50, "cations": 12}, "added_cations_1e14_per_cm2": {"Ca": 5.44, "Ce": 5.44}, "method": "Learned potentials made this structure. NEP89 quenched the two films, and PET-MAD relaxed them, and then, with every mass set to 25 u, melted the middle of the stack at 5000 K, held it at 3200 K for 4.5 ps, cooled it to 1400 K in 9 ps and then to 100 K, and relaxed it. r²SCAN at 500 eV (PAW, Γ point, dipole correction) then relaxed it for up to 12 steps, towards 0.12 eV/Å. Atoms tagged 0 stayed where the potentials put them, and those tagged 2 moved as one body. The undoped stacks' and crystalline oxides' values were calculated beforehand in the DFT code, with the same PAW files. A threshold shift is the vacuum step of a blank, which is the same stack with a layer of HfO₂, less this stack's. The blank's layer has as many cations as this one. What HSE06 adds to the blank is taken from a blank with eight. No cell was tested for whether bonds still join the silica to the hafnia.", "check_against_measurements": "At this dose the method failed its check. With La, Al and Y, mean shifts from the blank were 0.37 V off, where predicting no shift gives 0.29, though the three came out in the measured order. From the stack with no layer, which wasn't the check's zero, they were 0.20 V off. The measured values were interpolated or scaled from other doses, and the other elements and quantities are unchecked at this one. No measured shift was compared for Ca. No measured shift was compared for Ce.", "limits": "There is no silicon channel, gate metal or fixed charge, and the layer was put at the interface by hand. The potentials have no explicit long-range electrostatics. PET-MAD's energies favour large dipoles more than r²SCAN's do, so it probably exaggerates differences between layers. The slab's free faces can set its gap. The melt's height is fixed by an assumed volume for each oxide, which the added thickness mostly repeats.", "note": "This is one small glass. Its step scatters from glass to glass by 0.6 to 1.2 V, depending on the layer, so only the mean of many is a prediction. A state's shares are as the DFT code divides it among the atoms, and another division would give other shares.", "zero_of_the_shifts": "The blank only adds HfO₂ to HfO₂, which should shift nothing, yet its vacuum step lies 0.41 ± 0.05 V from that of the stack with no layer, for an unknown cause. So the zero of these shifts is unsure by about that much, and those from the blank were mostly more negative than the measured ones.", "threshold_shift_of_all_cells_V": {"mean": -0.842, "standard_error": 0.06, "cells": 122, "mean_from_the_stack_with_no_layer": -0.416}, "r2SCAN": {"vacuum_step_hafnia_less_silica_eV": -1.228, "slab_gap_eV": 1.312, "highest_filled_state_shares": {"O": 0.95, "Si": 0.04, "Hf": 0.0, "Ce": 0.0, "Ca": 0.01}, "lowest_empty_state_shares": {"O": 0.03, "Si": 0.0, "Hf": 0.0, "Ce": 0.96, "Ca": 0.0}, "threshold_shift_V": -0.764, "largest_force_left_eV_per_angstrom": 0.086, "dopants": {"Ca": {"effective_coordination_number": 4.95, "oxygen_bond_angstrom": 2.36, "share_of_its_oxygens_on_Si": 0.62, "share_of_its_oxygens_on_Hf": 0.29}, "Ce": {"effective_coordination_number": 4.97, "oxygen_bond_angstrom": 2.236, "share_of_its_oxygens_on_Si": 0.44, "share_of_its_oxygens_on_Hf": 0.48}}, "Si_O_Si_bridges": 39, "oxygens_on_one_Si": 18, "O_O_bonds": 0}, "structure_from_the_learned_potentials": {"cell_angstrom": [10.5, 10.5, 31.0], "elements": "O O Si O Si Si Si O O O O Si O O O O O O O Si O Si O Si O Si Si O O Si O Si O O O O O Si O O Si O Si Si O O Si O O O O Si Si O O O Si O Si O O O O O O O O Si O Si Si O Hf O O Hf O Hf O O Hf O Hf O O O O O Hf Hf O O Hf O O O O Hf O O Hf O O O O O O O Hf Hf O O O O Hf O Hf O Hf Hf O O Hf Hf Hf O O Hf O O Hf O Hf O O O O Hf O Hf O O O O O O O O Ce O O Ca Ce O Ca Ce O O O Ce Ce O Ca O O O O O Ce Ca Ca O O Ca", "tags": "011100011011011010010101011011011011110001000101111110110001100010011101221111111222212112211211212112111122122121222221122211212222211122112121111111111111111111111111111111", "positions_angstrom": [[1.367, 3.552, 9.216], [9.119, 2.381, 12.419], [6.792, 4.899, 9.845], [3.224, 4.113, 11.063], [2.68, 0.043, 7.421], [1.785, 3.06, 7.72], [7.221, 2.867, 6.104], [5.05, 10.49, 13.022], [0.907, 2.618, 11.502], [1.906, 1.447, 7.653], [7.279, 9.114, 13.738], [2.142, 7.231, 12.675], [5.672, 4.278, 8.808], [1.216, 6.13, 13.467], [2.787, 8.449, 13.595], [3.459, 10.0, 8.767], [4.198, 9.774, 15.609], [0.466, 3.497, 6.794], [2.461, 7.602, 8.746], [9.006, 8.586, 17.862], [6.526, 1.433, 5.703], [10.091, 5.791, 13.517], [8.234, 2.994, 7.457], [8.152, 10.26, 10.433], [9.153, 5.465, 6.727], [4.274, 5.114, 11.849], [10.147, 1.569, 11.465], [6.089, 9.77, 6.937], [7.1, 0.221, 11.526], [3.641, 8.338, 15.051], [8.081, 5.749, 9.045], [0.118, 9.171, 11.072], [7.036, 1.288, 13.87], [5.876, 3.805, 6.317], [9.078, 7.368, 18.922], [9.012, 9.003, 11.076], [5.674, 5.52, 10.97], [2.202, 2.992, 10.526], [10.291, 7.312, 8.04], [7.688, 7.738, 7.515], [4.943, 3.433, 7.628], [4.854, 7.292, 14.981], [8.811, 6.591, 7.848], [9.366, 3.856, 6.574], [3.839, 0.305, 6.273], [3.744, 8.79, 10.879], [5.399, 0.698, 6.67], [9.923, 4.786, 14.869], [7.566, 4.504, 13.329], [4.573, 4.589, 13.32], [1.038, 8.06, 11.775], [8.458, 4.578, 15.804], [8.461, 3.914, 12.186], [5.242, 8.067, 8.727], [7.714, 3.879, 10.72], [0.422, 0.113, 11.887], [3.756, 8.474, 9.298], [8.5, 3.417, 5.185], [6.584, 8.789, 8.105], [3.014, 1.614, 10.445], [9.83, 4.881, 12.185], [1.533, 9.385, 7.124], [3.312, 3.668, 7.418], [7.314, 9.8, 9.154], [8.558, 10.08, 18.445], [0.505, 9.265, 9.517], [5.182, 1.82, 7.86], [7.852, 1.428, 15.267], [9.243, 0.99, 10.218], [6.66, 10.393, 13.042], [1.046, 8.33, 8.303], [10.414, 8.865, 17.092], [8.437, 9.654, 24.281], [4.939, 0.59, 25.808], [6.475, 3.976, 19.951], [1.413, 0.19, 20.528], [1.559, 4.158, 22.035], [4.96, 5.39, 20.586], [10.177, 4.476, 20.282], [4.94, 6.847, 22.009], [10.154, 2.888, 21.639], [10.184, 5.522, 23.999], [1.432, 4.403, 24.285], [3.187, 0.266, 23.996], [3.185, 5.514, 23.99], [1.384, 1.66, 21.95], [10.187, 0.271, 23.988], [3.069, 9.258, 20.14], [1.702, 5.128, 20.067], [6.687, 6.99, 25.381], [1.435, 0.588, 25.809], [2.378, 4.604, 15.762], [4.942, 0.158, 20.478], [1.432, 3.03, 25.759], [2.82, 1.448, 13.56], [10.214, 1.406, 20.052], [4.932, 3.032, 25.763], [0.869, 4.569, 17.002], [3.184, 2.988, 23.803], [6.617, 9.331, 20.16], [6.759, 2.78, 21.696], [8.434, 5.842, 25.815], [1.495, 9.342, 22.193], [3.472, 3.972, 20.121], [9.194, 7.068, 13.728], [3.18, 1.307, 20.22], [10.185, 8.245, 23.802], [6.686, 8.243, 23.798], [6.681, 7.948, 21.62], [10.186, 6.992, 25.387], [4.936, 5.84, 25.804], [9.255, 4.787, 17.241], [10.187, 2.995, 23.801], [8.363, 4.1, 22.116], [3.187, 6.987, 25.378], [3.186, 8.239, 23.794], [10.187, 1.738, 25.383], [6.688, 0.271, 23.991], [6.687, 1.736, 25.386], [3.206, 2.71, 21.73], [8.501, 6.876, 21.578], [8.437, 0.588, 25.809], [1.436, 9.653, 24.28], [3.186, 1.737, 25.387], [10.158, 8.008, 21.739], [5.005, 4.141, 22.19], [8.435, 8.284, 25.754], [3.137, 7.932, 21.654], [4.935, 8.282, 25.752], [8.438, 3.03, 25.756], [4.935, 4.399, 24.284], [6.687, 5.518, 23.993], [8.436, 4.405, 24.286], [3.325, 6.512, 20.079], [8.368, 9.386, 22.134], [8.499, 1.623, 21.885], [1.438, 8.282, 25.753], [4.937, 9.653, 24.28], [4.865, 9.354, 22.104], [8.442, 0.116, 20.473], [1.438, 5.841, 25.81], [8.471, 2.297, 18.265], [6.681, 2.992, 23.805], [1.236, 6.858, 21.357], [6.71, 1.335, 20.16], [4.361, 8.102, 17.927], [7.847, 8.323, 16.733], [4.995, 0.506, 18.39], [8.386, 5.489, 19.682], [2.42, 7.853, 16.026], [1.562, 0.21, 18.374], [6.875, 6.674, 13.82], [2.15, 8.258, 18.03], [8.009, 2.986, 15.697], [9.231, 8.906, 14.944], [10.217, 1.172, 17.564], [7.138, 5.467, 15.768], [3.335, 6.467, 11.941], [0.794, 2.526, 16.331], [6.466, 2.378, 18.014], [3.141, 0.102, 12.016], [9.228, 0.636, 15.428], [1.577, 3.265, 14.134], [1.293, 6.189, 18.294], [6.48, 6.597, 19.977], [10.259, 9.385, 20.324], [1.455, 3.609, 18.625], [6.711, 0.825, 16.297], [5.83, 9.26, 17.215], [3.032, 2.063, 18.054], [4.624, 5.053, 15.53], [4.984, 1.618, 21.938], [4.827, 2.946, 16.78], [4.732, 1.4, 14.837]]}, "structure_after_r2SCAN": {"cell_angstrom": [10.5, 10.5, 31.0], "elements": "O O Si O Si Si Si O O O O Si O O O O O O O Si O Si O Si O Si Si O O Si O Si O O O O O Si O O Si O Si Si O O Si O O O O Si Si O O O Si O Si O O O O O O O O Si O Si Si O Hf O O Hf O Hf O O Hf O Hf O O O O O Hf Hf O O Hf O O O O Hf O O Hf O O O O O O O Hf Hf O O O O Hf O Hf O Hf Hf O O Hf Hf Hf O O Hf O O Hf O Hf O O O O Hf O Hf O O O O O O O O Ce O O Ca Ce O Ca Ce O O O Ce Ce O Ca O O O O O Ce Ca Ca O O Ca", "tags": "011100011011011010010101011011011011110001000101111110110001100010011101221111111222212112211211212112111122122121222221122211212222211122112121111111111111111111111111111111", "positions_angstrom": [[1.367, 3.552, 9.216], [9.074, 2.321, 12.436], [6.775, 4.921, 9.837], [3.275, 4.014, 11.138], [2.68, 0.043, 7.421], [1.785, 3.06, 7.72], [7.221, 2.867, 6.104], [4.915, 10.442, 13.031], [0.849, 2.621, 11.478], [1.906, 1.447, 7.653], [7.101, 9.045, 13.723], [2.002, 7.17, 12.648], [5.672, 4.278, 8.808], [1.061, 6.133, 13.486], [2.739, 8.325, 13.566], [3.459, 10.0, 8.767], [3.914, 9.742, 15.617], [0.466, 3.497, 6.794], [2.461, 7.602, 8.746], [8.831, 8.422, 17.808], [6.526, 1.433, 5.703], [9.957, 5.721, 13.54], [8.234, 2.994, 7.457], [8.089, 10.27, 10.451], [9.153, 5.465, 6.727], [4.224, 5.2, 11.798], [10.101, 1.567, 11.435], [6.089, 9.77, 6.937], [6.992, 0.183, 11.518], [3.445, 8.268, 15.076], [8.081, 5.749, 9.045], [0.056, 9.178, 11.053], [6.908, 1.24, 13.836], [5.876, 3.805, 6.317], [8.929, 7.187, 18.832], [8.956, 9.013, 11.076], [5.631, 5.591, 10.909], [2.181, 2.982, 10.542], [10.291, 7.312, 8.04], [7.688, 7.738, 7.515], [4.943, 3.433, 7.628], [4.754, 7.325, 15.169], [8.811, 6.591, 7.848], [9.366, 3.856, 6.574], [3.839, 0.305, 6.273], [3.744, 8.763, 10.88], [5.399, 0.698, 6.67], [9.771, 4.711, 14.892], [7.493, 4.375, 13.357], [4.649, 4.964, 13.314], [0.937, 8.072, 11.789], [8.286, 4.458, 15.806], [8.391, 3.847, 12.193], [5.242, 8.067, 8.727], [7.654, 3.874, 10.724], [0.361, 0.12, 11.861], [3.756, 8.474, 9.298], [8.5, 3.417, 5.185], [6.584, 8.789, 8.105], [2.93, 1.576, 10.419], [9.754, 4.804, 12.204], [1.533, 9.385, 7.124], [3.312, 3.668, 7.418], [7.314, 9.8, 9.154], [8.386, 9.895, 18.427], [0.505, 9.265, 9.517], [5.182, 1.82, 7.86], [7.705, 1.315, 15.244], [9.17, 0.999, 10.208], [6.523, 10.343, 13.027], [1.046, 8.33, 8.303], [10.228, 8.759, 17.039], [8.345, 9.428, 24.246], [4.847, 0.363, 25.774], [6.388, 3.772, 19.897], [1.308, -0.012, 20.517], [1.476, 3.952, 21.982], [4.866, 5.18, 20.561], [10.086, 4.265, 20.246], [4.846, 6.624, 21.987], [10.055, 2.672, 21.604], [10.092, 5.296, 23.965], [1.341, 4.176, 24.25], [3.095, 0.04, 23.962], [3.093, 5.287, 23.956], [1.285, 1.452, 21.933], [10.095, 0.045, 23.954], [2.937, 9.038, 20.107], [1.615, 4.917, 20.026], [6.595, 6.763, 25.347], [1.343, 0.362, 25.775], [2.178, 4.396, 15.681], [4.85, -0.058, 20.45], [1.34, 2.804, 25.725], [2.694, 1.402, 13.535], [10.112, 1.199, 20.033], [4.84, 2.805, 25.728], [0.709, 4.396, 16.975], [3.093, 2.761, 23.768], [6.529, 9.127, 20.179], [6.66, 2.57, 21.663], [8.342, 5.615, 25.781], [1.39, 9.13, 22.159], [3.39, 3.748, 20.078], [8.984, 6.946, 13.706], [3.078, 1.09, 20.204], [10.094, 8.018, 23.768], [6.594, 8.017, 23.764], [6.596, 7.725, 21.598], [10.095, 6.766, 25.353], [4.844, 5.614, 25.77], [9.084, 4.625, 17.253], [10.095, 2.769, 23.767], [8.261, 3.891, 22.062], [3.095, 6.76, 25.343], [3.094, 8.013, 23.76], [10.096, 1.512, 25.348], [6.596, 0.044, 23.957], [6.595, 1.51, 25.352], [3.115, 2.498, 21.7], [8.429, 6.67, 21.515], [8.345, 0.362, 25.774], [1.344, 9.427, 24.246], [3.094, 1.51, 25.353], [10.075, 7.816, 21.708], [4.913, 3.919, 22.152], [8.344, 8.057, 25.72], [3.046, 7.715, 21.619], [4.843, 8.055, 25.718], [8.346, 2.804, 25.722], [4.844, 4.172, 24.25], [6.595, 5.291, 23.958], [8.344, 4.179, 24.252], [3.235, 6.293, 20.048], [8.297, 9.166, 22.105], [8.399, 1.408, 21.867], [1.346, 8.056, 25.719], [4.846, 9.426, 24.246], [4.745, 9.128, 22.06], [8.336, -0.092, 20.459], [1.346, 5.614, 25.776], [8.381, 2.085, 18.22], [6.589, 2.765, 23.771], [1.134, 6.664, 21.279], [6.613, 1.131, 20.136], [4.145, 7.963, 17.89], [7.677, 8.179, 16.672], [4.912, 0.301, 18.354], [8.293, 5.291, 19.655], [2.206, 7.733, 15.99], [1.458, -0.0, 18.346], [6.636, 6.481, 13.796], [1.962, 8.105, 18.036], [7.854, 2.862, 15.7], [9.046, 8.787, 14.878], [10.077, 0.92, 17.535], [6.955, 5.334, 15.785], [3.099, 6.411, 11.765], [0.558, 2.354, 16.308], [6.351, 2.177, 18.006], [3.056, 0.06, 11.974], [9.079, 0.512, 15.365], [1.218, 2.983, 14.167], [1.153, 6.004, 18.257], [6.386, 6.391, 19.962], [10.17, 9.168, 20.257], [1.373, 3.433, 18.562], [6.562, 0.665, 16.245], [5.635, 9.062, 17.063], [2.931, 1.887, 18.063], [4.409, 4.983, 15.577], [4.89, 1.394, 21.904], [4.694, 2.823, 16.787], [4.559, 1.311, 14.862]]}, "run_times": ["melt and quench of 2 cells with the learned potential PET-MAD, 64 runs (174 atoms): 2,897 to 6,172 s each on 4 vCPUs (AMD EPYC, Intel Xeon).", "r²SCAN relaxation, 128 runs (174 atoms): 492 to 6,508 s each on 16 vCPUs (AMD EPYC, Intel Xeon).", "HSE06 single point, 3 runs (174 atoms): 1,021 to 1,399 s each on 16 vCPUs (Intel Xeon)."]}